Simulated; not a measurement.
{"formula": "C8H12N6O3", "space_group": "P-1", "property": "orbital make-up of the electronic states", "method": {"name": "r²SCAN+rVV10, with Löwdin's projections of the states", "program": "our DFT code", "known_error": "In our tests on 61 crystals, our DFT code and VASP agreed within 0.05 eV on a centre and 1 point on a share nine times in ten, but another choice of orbitals often changes a share by 10 to 60% of itself, and typically moves a centre by 0.1 eV, or by 0.3 for an early metal's d and 0.7 for a metal's p."}, "notes": ["Our DFT code projects the states on free atoms' orbitals, made orthogonal by Löwdin's method, and our own script averages over energy, so counts and shares are approximate.", "A shell's centre is the mean energy of the middle 80% of its filled states, over all its element's atoms, and its marks are the means around their 10% and 90% points. Its count includes its share of the bonds, so a formally empty shell has one too.", "Energies are from the valence-band top, and states are counted down to −12 eV. A shell may have gaps between its marks, so its centre is a mean and needn't be a level. Weight in a distant band can pull a mark far out, and the centre too.", "The shares of the highest filled and the lowest empty state are means over any states that are degenerate with them. Those within 0.3 eV can differ, since a flatter band nearby can outweigh that state.", "The rest of the states lies in shells that aren't named, such as most elements' outer s, or in no orbital, as between the atoms.", "The remaining notes are on the crystal's structure and ground state.", "In a crystal of molecules, the gap in r²SCAN+rVV10 was typically 35 to 45% narrower than by G₀W₀ in our tests."], "caution": "Some of these results are doubtful; see the notes after them.", "values": {"filled_shells": {"C 2p": {"electrons_per_atom": 2.3, "centre_eV": -6.3, "lower_mark_eV": -9.9, "upper_mark_eV": -2.0}, "H 1s": {"electrons_per_atom": 0.5, "centre_eV": -7.2, "lower_mark_eV": -10.1, "upper_mark_eV": -3.7}, "O 2p": {"electrons_per_atom": 4.7, "centre_eV": -4.49, "lower_mark_eV": -8.7, "upper_mark_eV": -1.7}, "N 2p": {"electrons_per_atom": 3.7, "centre_eV": -5.06, "lower_mark_eV": -9.7, "upper_mark_eV": -1.1}}, "shares_within_0.3_eV_of_the_valence_band_top_percent": {"C 2p": 54, "N 2p": 37, "O 2p": 4, "H 1s": 3, "the rest": 3}, "shares_within_0.3_eV_of_the_conduction_band_bottom_percent": {"C 2p": 54, "N 2p": 27, "O 2p": 11, "H 1s": 2, "the rest": 7}, "shares_of_the_highest_filled_state_percent": {"C 2p": 50, "N 2p": 42, "O 2p": 3, "H 1s": 2, "the rest": 3}, "shares_of_the_lowest_empty_state_percent": {"C 2p": 53, "N 2p": 27, "O 2p": 11, "H 1s": 2, "the rest": 7}}, "structure": {"cell": {"a": 4.592, "b": 9.865, "c": 12.026, "alpha": 71.04, "beta": 82.65, "gamma": 77.85}, "sites": [["C", "2i", 0.0228, 0.2996, 0.4028], ["C", "2i", 0.0942, 0.721, 0.9305], ["C", "2i", 0.1557, 0.8746, 0.8555], ["C", "2i", 0.2399, 0.2076, 0.349], ["C", "2i", 0.2339, 0.5964, 0.8823], ["C", "2i", 0.3174, 0.8216, 0.0327], ["C", "2i", 0.4457, 0.2547, 0.2557], ["C", "2i", 0.4647, 0.9845, 0.6708], ["H", "2i", 0.0487, 0.0516, 0.1787], ["H", "2i", 0.1455, 0.2766, 0.0521], ["H", "2i", 0.0852, 0.5878, 0.8218], ["H", "2i", 0.1494, 0.8729, 0.4805], ["H", "2i", 0.2603, 0.4954, 0.9555], ["H", "2i", 0.2872, 0.7007, 0.4603], ["H", "2i", 0.3052, 0.5318, 0.3647], ["H", "2i", 0.3514, 0.4729, 0.1976], ["H", "2i", 0.3508, 0.0952, 0.6602], ["H", "2i", 0.3515, 0.465, 0.6368], ["H", "2i", 0.4444, 0.7363, 0.2023], ["H", "2i", 0.4563, 0.0912, 0.8843], ["O", "2i", 0.007, 0.4367, 0.3641], ["O", "2i", 0.2174, 0.6981, 0.0416], ["O", "2i", 0.4492, 0.5969, 0.3503], ["N", "2i", 0.1552, 0.763, 0.5072], ["N", "2i", 0.2883, 0.9253, 0.9332], ["N", "2i", 0.3007, 0.0567, 0.3916], ["N", "2i", 0.3644, 0.8678, 0.7538], ["N", "2i", 0.4389, 0.8222, 0.1265], ["N", "2i", 0.4713, 0.386, 0.1754]], "relaxed_in": "r²SCAN+rVV10", "starting_structure": "a measured one from the Crystallography Open Database"}, "ground_state": {"method": "r²SCAN+rVV10", "program": "our DFT code", "energy_above_hull_meV_per_atom": 154, "magnetic_order": "none"}, "notes_on_the_results": {"notes": ["What a shell has below the lowest energy that is counted, as in the 2s bands of N, O and F, is left out, so its count can be short. That limit may run through a band here, so the marks and centres of H 1s may depend on it."]}, "run_times": {"this_property": ["Our DFT code, r²SCAN+rVV10 single point with density of states (58 atoms, 54 k-points, 390-point k-mesh for the density of states): 2.0 min on 16 vCPUs (AMD EPYC)."]}}